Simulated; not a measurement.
{"formula": "Sr3SiO", "space_group": "Pnma", "property": "band gap's change with temperature", "method": {"name": "the non-adiabatic theory of Allen, Heine and Cardona, with r²SCAN's electrons and harmonic phonons from displaced atoms in a supercell, and a learned potential's thermal expansion", "program": "VASP 6.6.1, with our DFT code for the Born charges, the electronic permittivity and the expansion's effect on the gap; UPET 0.3.1 for the learned potentials; phonopy 4.13.0 to test the phonons; and our own scripts for the force constants, the longest polar waves, Fröhlich's estimate and the expansion", "known_error": "In our tests on tetrahedral group IV, III–V and II–VI semiconductors, 12 slopes near 300 K were typically 12% off measurement, mostly too gentle, and 15 zero-point shifts 40% off (most against the values in Miglio et al., arXiv:2011.12765), mostly too large in size, but other crystals may err far more: in LiH the method missed nearly all of the gap's measured fall from 0 to 300 K."}, "notes": ["Each shift, and each change of the cell, is from the static crystal, whose atoms are at rest. A band edge's shift is positive upward in energy. The edges' wave vectors are the ground state's, and a real or warm crystal may order its valleys otherwise. Excitons, spin–orbit coupling and the phonons' anharmonicity are left out.", "The thermal expansion is by the quasi-harmonic approximation to first order, in the learned potential PET-OMAD, on a structure that the potential relaxed and DFT didn't. Its strains are put on the cell that is given, and DFT gives their effect on the gap.", "Such potentials' expansions are typically 10 to 20% off measurement, and sometimes far more, and they often err on which axis expands more.", "The phonons were calculated in one supercell, of 40 atoms and with one wave vector for its electrons, and interpolated to a mesh of 10×8×10, with a correction for longer polar waves.", "The vibrations are calculated without rVV10, in the cell that was relaxed with it.", "Fröhlich's binding, αħω, is what the field of the polar phonons alone would give a carrier at its band edge, and is only for comparison. Its mass is the square of the mean of √m over directions and over the edge's bands, a polar phonon's energy from the edge.", "The gap at 300 K is the ground state's gap plus the shift, so it has that gap's error."], "caution": "Some of these results are doubtful; see the notes after them.", "values": {"slope_at_300_K_meV_per_K": 0.13, "zero_point_shift_meV": -23, "shift_at_300_K_meV": 17, "change_from_0_to_300_K_meV": 40, "band_gap_at_300_K_in_r²SCAN+rVV10_eV": 0.5, "by_vibrations_at_a_fixed_lattice": {"slope_at_300_K_meV_per_K": 0.05, "zero_point_shift_meV": -35, "shift_at_300_K_meV": -15}, "by_thermal_expansion": {"slope_at_300_K_meV_per_K": 0.08, "zero_point_shift_meV": 12, "shift_at_300_K_meV": 33}, "valence_edge_at_a_fixed_lattice": {"at": "Γ", "slope_at_300_K_meV_per_K": -0.05, "zero_point_shift_meV": 17, "shift_at_300_K_meV": 0}, "conduction_edge_at_a_fixed_lattice": {"at": "Γ", "slope_at_300_K_meV_per_K": 0.0, "zero_point_shift_meV": -18, "shift_at_300_K_meV": -15}, "frohlich_coupling": {"hole": 0.52, "electron": 0.45}, "frohlich_binding_meV": {"hole": 17, "electron": 15}, "frohlich_mass_m_e": {"hole": 0.26, "electron": 0.2}, "mean_electronic_permittivity": 11.4, "mean_static_permittivity": 26.0, "mean_polar_phonon_meV": 33, "mean_phonon_meV": 21, "rms_displacement_along_one_axis_pm": {"O": {"0 K": 6.1, "300 K": 9.1}, "Si": {"0 K": 6.0, "300 K": 10.9}, "Sr": {"0 K": 4.6, "300 K": 11.1}}, "volume_change_in_a_learned_potential_percent": {"0 K": 0.73, "300 K": 2.0}, "axes_change_at_300_K_in_a_learned_potential_percent": {"a": 0.35, "b": 0.59, "c": 1.05}}, "measured": ["Measured: band gap 0.84 eV (powder, diffuse reflectance)."], "structure": {"cell": {"a": 7.099, "b": 10.044, "c": 7.103}, "sites": [["Sr", "4c", 0.0069, 0.25, 0.0559], ["Sr", "8d", 0.2235, 0.0289, 0.7233], ["Si", "4c", 0.4811, 0.25, -0.004], ["O", "4a", 0, 0, 0]], "relaxed_in": "r²SCAN+rVV10", "starting_structure": "a measured one from the Crystallography Open Database"}, "ground_state": {"method": "r²SCAN+rVV10", "program": "our DFT code", "energy_above_hull_meV_per_atom": 0, "band_gap_eV": 0.48, "magnetic_order": "none"}, "notes_on_the_results": {"notes": ["A second learned potential, PET-MAD, gives its own expansion, likewise of a structure that it relaxed, which moves the gap by +18 meV at 0 K and +39 meV at 300 K, with a slope of +0.054 meV/K.", "Halving that mesh moves the shifts at 0 and 300 K by 18 and 12 meV, and the slope by 0.03 meV/K, so they are rough.", "In VASP's runs for the vibrations, the gap between the wave vectors of the ground state's edges is 0.50 eV before any shift.", "The gap's slope is positive here, in all or at a fixed lattice, and we haven't shown that this method gets any gap's widening right. Such a slope can hang on soft vibrations, which depend on the functional.", "The remaining notes are on the crystal's structure and ground state.", "In r²SCAN+rVV10, a gap as narrow as this crystal's is often half the real one, or less."]}, "run_times": {"this_property": ["Our DFT code, r²SCAN single point (20 atoms, 72 k-points): 39 s on 4 vCPUs (AMD EPYC).", "Our DFT code, r²SCAN DFPT permittivity and Born charges with their ground state (20 atoms, 72 k-points, 480-point k-mesh for the field's response in a reduced basis): 20 min on 16 vCPUs (AMD EPYC).", "Our DFT code, r²SCAN DFPT permittivity and Born charges with their ground state (20 atoms, 294 k-points, 1,960-point k-mesh for the field's response in a reduced basis): 18 min on 32 vCPUs (AMD EPYC).", "The learned potential PET-OMAD, relaxation, and quasi-harmonic phonons in supercells (20-atom unit cell): 4.2 min on 4 vCPUs (AMD EPYC).", "Our DFT code, r²SCAN+rVV10 single point, 7 runs (20 atoms, 72 k-points): 9 to 34 s each on 16 vCPUs (AMD EPYC), summing to 2.2 min.", "Our DFT code, r²SCAN+rVV10 single point with band energies, 7 runs (20 atoms, 54 k-points, bands at 33 k-points): 10 to 31 s each on 16 vCPUs, summing to 2.6 min.", "The learned potential PET-MAD, relaxation, and quasi-harmonic phonons in supercells (20-atom unit cell): 5.2 min on 4 vCPUs (Intel Xeon)."]}}